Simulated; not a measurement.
{"formula": "La2MgCu4Zn3", "space_group": "P-4m2", "property": "optical response and colour of a metal", "method": {"name": "r²SCAN", "program": "dft", "known_error": "In our tests on 21 metals, its reflectance near 633 nm missed the measured one by 4 percentage points in the median, but by 19 to 28 in copper, TiN and AuAl₂, and in an earlier test by 38 in VN."}, "notes": ["The spectrum is that of independent particles, without local fields or spin–orbit coupling. The free electrons' damping isn't calculated, but taken as 0.1 eV. The transitions between bands are smeared by 0.1 eV, and their lifetimes, which would smooth peaks and dips, are left out.", "A reflectance is a flat surface's at normal incidence, and the colour is that of its mirror reflection in daylight. They and ε are means over polarisations. The film is free-standing and has that mean ε, and the sunlight is AM1.5G. The sphere is far smaller than the wavelength, and a value for a range is a mean over photon energy. The dip is the lowest clear local minimum from 390 to 750 nm, and its place is only rough.", "r²SCAN puts the filled d bands of Cu too high, so any transitions from them begin too low, in a true metal by some tenths of an eV. r²SCAN misplaces the f levels of La, so the transitions from or to them are unreliable.", "The lowest plasmon is taken as the first energy at which ε₁ rises through zero with an ε₂ under 2, or under 5 if that zero is sharp. The strongest peak of energy loss can lie far higher. Over 8 eV ε₁ often grazes zero, so the plasmon can be many eV wide, and another zero could have counted. Its energy hasn't been tested against measurement."], "structure": {"cell": {"a": 4.221, "c": 10.586}, "sites": [["La", "2g", 0, 0.5, 0.2676], ["Mg", "1a", 0, 0, 0], ["Cu", "1c", 0.5, 0.5, 0.5], ["Cu", "1d", 0, 0, 0.5], ["Cu", "2g", 0, 0.5, 0.8532], ["Zn", "1b", 0.5, 0.5, 0], ["Zn", "2g", 0, 0.5, 0.6174]], "relaxed_in": "r²SCAN", "starting_structure": "a calculated one from the Alexandria database"}, "values": {"unscreened_plasma_energy_of_free_electrons_eV": 4.5, "least_unscreened_plasma_energy_over_polarisations_eV": 3.93, "polarisation_of_plasmon_and_onset": "across c", "lowest_plasmon_eV": 11.85, "interband_onset_eV": null, "reflectance_percent": {"450 nm": 59, "550 nm": 61, "633 nm": 67, "650 nm": 70}, "permittivity_at_633_nm": {"ε1": -9.1, "ε2": 9.6}, "dip_in_reflectance": {"wavelength_nm": 390, "reflectance_percent": 42}, "interband_ε2": {"0.5 eV": 142, "0.75 eV": 67, "1 eV": 35, "1.25 eV": 22, "1.5 eV": 13, "2 eV": 9.6, "3 eV": 6.3, "5 eV": 5.2}, "plasmonic_quality_−ε1/ε2_at_633_nm": 0.95, "colour_CIELAB": {"L*": 82, "a*": 0, "b*": 3, "C*": 3}, "sunlight_absorbed_by_an_opaque_piece_percent": 28, "daylight_through_a_10_nm_film_percent": 35, "width_of_hyperbolic_range_eV": 0.0, "absorption_of_a_small_sphere_in_water_um2_per_um3": {"400 to 700 nm": 28, "700 to 1350 nm": 3.4}, "mean_interband_ε2_from_800_to_2500_nm": 48}, "ground_state": {"method": "r²SCAN", "program": "dft", "energy_above_hull_meV_per_atom": 67, "magnetic_order": "none"}, "notes_on_the_results": {"notes": ["The free electrons' plasma energy is 4.50 eV (4.8 across c and 3.9 along c). The plasmon is given for light polarised across c, where the crystal conducts best. With the transitions between bands, the lowest plasmon lies at 11.85 eV, where that polarisation's ε₁ rises through zero and ε₂, with the free electrons' part, is 0.71.", "Up to 8 eV, the mean ε₂ of the transitions between bands has a local peak of 8.9 at 3.4 eV. For light polarised across c, the ε₂ of the transitions between bands is already over 1 at 0.3 eV, the lowest energy that is looked at, so no onset is given. A clear window, in which it stays under 1 just above the plasmon, is looked for only where the plasmon lies under 5 eV.", "At 633 nm, depending on the polarisation, it reflects 66% across c and 69% along c, a contrast of 3 points.", "Between 0.5 and 5 eV, a small sphere of it in water absorbs with its most prominent peak at 2.90 eV, where its cross-section for each volume is 50 μm² per μm³ and ε is −1.9 + 5.6i for the polarisation that absorbs most. By 5 eV that cross-section has risen further, to 95. The sphere's plasmon needs ε₁ near −3.5 and a small ε₂.", "From 3.03 eV to 3.38 eV, ε₁ is negative for one polarisation and positive for another. But to count as hyperbolic it has to be larger in size than ε₂ in both, and no such range is 0.05 eV wide. Within that stretch it comes nearest at 3.20 eV, where ε is −2.4 + 7.4i across c and 1.7 + 8.4i along c."]}, "run_times": {"this_property": ["r²SCAN single point with independent-particle optics (10 atoms, 300 k-points, 75-point k-mesh for the optics, 156 bands, k·p interpolation between the k-points): 97 s on 4 vCPUs (AMD EPYC)."]}}